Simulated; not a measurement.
{"formula": "BaCaSn", "space_group": "Pnma", "property": "quasiparticle band gap", "method": {"name": "G₀W₀ from r²SCAN, without phonons or spin–orbit coupling, but for the values that name the coupling", "program": "dft", "known_error": "In our tests on 16 semiconductors with heavy atoms, none an oxide, G₀W₀ from r²SCAN missed the measured band gap by 0.2 eV on average without spin–orbit coupling, and by 0.13 with it."}, "notes": ["For the gap with spin–orbit coupling, each band edge is moved as the coupling moves it in r²SCAN.", "The DFT code gives the quasiparticle levels, and our own scripts extrapolate them in plane waves and k-points and interpolate them onto a denser mesh of k-points.", "Coordinates of k are in the reciprocal axes of the conventional cell."], "values": {"band_gap_eV": 0.75, "gap_type": "indirect", "valence_top_at": "near k = (0, 0.1, 0.33)", "conduction_bottom_at": "Γ", "least_direct_gap_eV": 0.81, "least_direct_gap_at": "Γ", "numerical_error_eV": 0.05, "quasiparticle_weight_at_valence_top": 0.71, "quasiparticle_weight_at_conduction_bottom": 0.72, "gap_between_the_same_states_in_r²SCAN_eV": 0.54, "gap_between_the_same_states_with_bare_exchange_eV": 4.6, "band_gap_with_spin_orbit_eV": 0.71, "least_direct_gap_with_spin_orbit_eV": 0.77}, "structure": {"cell": {"a": 8.898, "b": 5.318, "c": 9.674}, "sites": [["Ba", "4c", 0.0207, 0.25, 0.1818], ["Ca", "4c", 0.1441, 0.25, 0.5728], ["Sn", "4c", 0.2768, 0.25, 0.8929]], "relaxed_in": "r²SCAN", "starting_structure": "a calculated one from the Materials Project"}, "ground_state": {"method": "r²SCAN", "program": "dft", "energy_above_hull_meV_per_atom": 0, "band_gap_eV": 0.51, "band_gap_with_spin_orbit_eV": 0.48, "magnetic_order": "none"}, "notes_on_the_results": {"notes": ["At their nearest, the two edges' k-points lie 0.25 Å⁻¹ apart.", "On 16 k-points, with the screening and the empty bands cut off at 100 eV, G₀W₀'s gap is an unconverged 0.69 eV. Extrapolating the mesh, from 8 and 16 points, changes that by +0.01 eV. Extrapolating the basis, by runs with harder PAW files and cutoffs of up to 260 eV on a coarser mesh, and by a remainder that is fitted to higher cutoffs in small cells, changes it by +0.05 eV. An edge lies between the mesh's points, where the correction is interpolated. The numerical error is about ±0.05 eV, mostly from the basis."]}, "run_times": {"this_property": ["G₀W₀@r²SCAN quasiparticle energies with their ground state, 3 runs (12 atoms): from 25 s (2 k-points, 1,107 bands, 100 eV screening cutoff) to 73 s (8 k-points, 1,107 bands, 100 eV screening cutoff) on 4 vCPUs (AMD EPYC), summing to 2.2 min.", "G₀W₀@r²SCAN quasiparticle energies with their ground state, 2 runs (12 atoms): 56 s (16 k-points, 1,107 bands, 100 eV screening cutoff) and 99 s (2 k-points, 2,287 bands, 165 eV screening cutoff) on 16 vCPUs.", "G₀W₀@r²SCAN quasiparticle energies with their ground state (12 atoms, 2 k-points, 4,442 bands, 260 eV screening cutoff): 81 s on 60 vCPUs (Intel Xeon).", "r²SCAN single point with band energies, 2 runs (12 atoms, 54 k-points, bands at 2 k-points): 7 to 9 s each on 4 vCPUs (AMD EPYC 9R45).", "r²SCAN+SOC single point with band energies (12 atoms, 45 k-points, with a search for the band edges over many further k-points): 29 s on 16 vCPUs (AMD EPYC).", "Together these used 2.3 vCPU-hours."]}}